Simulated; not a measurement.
{"formula": "YbB6", "space_group": "Pm-3m", "property": "sound speeds, the Debye temperature, and rough estimates of the thermal conductivity", "method": {"name": "Christoffel's equation for sound, starting from the crystal as relaxed in vdW-DF3-opt2", "program": "VASP 6.6.1", "run_in": "vdW-DF3-opt2", "by_quantity": ["Debye temperature, longitudinal speed of sound, transverse speed of sound: vdW-DF3-opt2, from the elastic constants"], "in_general": "The elastic constants, from strained cells in the ground state's own method, give the speeds and the Debye temperature. Cahill's model gives the conductivity of a glass, and Slack's formula a rough one for the crystal, with no scattering calculated and the anharmonicity guessed from Poisson's ratio. In our test on 51 measured crystals, with r²SCAN's elastic constants, Slack's was typically off by a factor of 2.6, either way. The ground state's own program gives the stresses. Our own scripts fit the elastic constants to them, and apply the published formulas."}, "structure": {"cell": {"a": 4.102}, "sites": [["Yb", "1a", 0, 0, 0], ["B", "6f", 0.1998, 0.5, 0.5]], "relaxed_in": "vdW-DF3-opt2", "starting_structure": "a calculated one from the Materials Project"}, "values": {"longitudinal_sound_speed_of_a_polycrystal_in_km/s": 6.85, "shear_sound_speed_of_a_polycrystal_in_km/s": 3.78, "Debye_mean_of_the_sound_speeds_in_km/s": 3.82, "highest_sound_speed_in_any_direction_in_km/s": 8.88, "lowest_sound_speed_in_any_direction_in_km/s": 2.51, "acoustic_impedance_of_a_polycrystal_in_MRayl": 39.2, "Debye_temperature_from_the_elastic_constants_in_K": 530, "least_lattice_thermal_conductivity_at_300_K_by_Cahill's_model_in_W/(m_K)": 1.38, "lattice_thermal_conductivity_at_300_K_by_Slack's_formula_in_W/(m_K)": null}, "notes_on_the_results": {"notes": ["Sound, from the elastic constants by VASP's vdW-DF3-opt2: in a polycrystal 6.85 km/s lengthwise and 3.78 in shear, from a bulk modulus of 160 GPa, a shear modulus of 81.8 GPa and a density of 5.72 g/cm³. Its acoustic impedance is 39.2 MRayl.", "The three waves' speeds in km/s are 8.88, 2.51 and 2.51 along a. Over all directions they range from 2.51 to 8.88.", "Debye temperature: 530 K, from a mean speed of 3.82 km/s, which is over the single crystal's directions and weights the slowest waves most.", "Cahill's model gives 1.38 W/(m K) at 300 K for the conductivity that its lattice would have as a glass, which is roughly the least that it could have.", "In vdW-DF3-opt2 it is a metal, whose electrons carry and scatter heat, so Slack's estimate is left out."]}, "run_times": {"this_calculation": ["The learned potential PET-OMat, finite-difference Hessian to precondition DFT's relaxation, 2 runs (7 atoms): 11 to 12 s each on 4 vCPUs (Intel Xeon).", "VASP, vdW-DF3-opt2 relaxation in a fixed cell for the elastic constants, 2 runs (7 atoms, 17×17×17 k-mesh, 4 steps): 10 to 11 min each on 16 vCPUs.", "Together these used 5.7 vCPU-hours."]}}